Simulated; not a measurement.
{"formula": "YbRh", "space_group": "Pm-3m", "property": "plasma frequency and Fermi velocity", "method": {"name": "r²SCAN", "program": "The DFT code and BoltzTraP2 26.3.1", "known_error": "In our tests on 28 metals, its plasma frequencies missed the measured ones by 13% in the median and were mostly too high, most of all in the magnets Fe and FeSn, at 1.7 and 2.6 times the measured."}, "notes": ["BoltzTraP2 interpolated the bands from 1120 irreducible k-points. The sums over the Fermi surface are at 300 K, without spin–orbit coupling. The plasma frequency is Drude's, unscreened. All electrons are taken to have one mean free path λ, which isn't calculated. Correlations that make electrons heavier are left out.", "These are the figures of the magnetic order that is given, and can change much with that order.", "The remaining notes are on the crystal's structure and ground state.", "r²SCAN binds trivalent Yb too weakly, by about 0.6 eV for each Yb atom beyond its usual error, and divalent YbCl₂ by 0.4, in our tests against measurement. It also puts Yb's filled 4f levels too high, which narrows the gap of a compound of divalent Yb or closes it.", "r²SCAN can give a metal moments that are too large, or that the real one lacks, and can choose the wrong order."], "values": {"plasma_frequency_eV": 4.87, "rms_fermi_velocity_1e5_m_per_s": 2.91, "resistivity_times_mean_free_path_1e-16_ohm_m2": 10.3, "spin_polarisation_of_current_percent": 49}, "structure": {"cell": {"a": 3.361}, "sites": [["Yb", "1a", 0, 0, 0], ["Rh", "1b", 0.5, 0.5, 0.5]], "relaxed_in": "r²SCAN", "starting_structure": "a calculated one from the Materials Project"}, "ground_state": {"method": "r²SCAN", "program": "dft", "energy_above_hull_meV_per_atom": 0, "magnetic_order": "ferromagnetic"}, "notes_on_the_results": {"notes": ["The mean plasma frequency is 4.20 eV for the majority spin and 2.47 eV for the minority spin, which add in squares. In these sums the two spins have 0.17 and 1.87 states per eV and atom, with root-mean-square velocities of 8.81 and 1.54 × 10⁵ m/s. With one relaxation time, the current's spin polarisation is 49%, in favour of the majority spin."]}, "run_times": {"this_property": ["r²SCAN single point with band energies, 7 runs (2 atoms, 6,912 k-points, spin-polarised): from 38 s (bands at 85 k-points) to 57 s (bands at 1,120 k-points) on 4 vCPUs (AMD EPYC), summing to 5.2 min.", "BoltzTraP2, band interpolation and Boltzmann transport, 4 runs (2 atoms): from 22 s (11 bands, 85 irreducible k-points) to 37 s (11 bands, 1,120 irreducible k-points) on 4 vCPUs (AMD EPYC), summing to 1.8 min.", "Together these used 28 vCPU-minutes."]}}